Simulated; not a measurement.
{"material": "amorphous Si₆₃B₃₀P₇ oxide", "family": "silicate glasses and oxynitrides", "design": {"base": "Si", "second": "B", "second_percent": 30, "third": "P", "third_percent": 7, "fourth": null, "fourth_percent": 0, "nitrogen": 0}, "nominal_atomic_percent": {"B": 10.4, "O": 65.34, "P": 2.43, "Si": 21.84}, "method": "One cell of this glass, which learned potentials quenched from the melt and DFT then relaxed. One cell's values scatter about the glass's. Springs kept the hot anions from pairing. So fast a quench leaves more disorder than a real glass has, and the composition may really crystallise or unmix. VASP then calculated the cells in r²SCAN+rVV10 at one k-point, without spin. A cell counts as relaxed if no force is over 0.15 eV/Å. A learned potential proposes how the ions follow a strain or a field, and directions in which it slides are pinned. That can leave one cell's modulus a fifth too high. The moduli are Voigt's averages, an upper bound. Neighbours are counted within 1.32 times the cation's usual distance to its three nearest anions, and their means are over the cations. The mean bond length averages each kind of bond's median. The formation energy is from the elements' crystals and molecules, whose runs had their own cutoff and k-meshes, with no correction. The electrons' responses are plain r²SCAN's. The spectrum is of independent electrons on a finer mesh, with the empty bands raised by HSE06's shift. Tauc's line is fitted where α is 30,000 to 200,000 per cm, and no gap is given where it ends well below the cells' lowest transitions. The index is at 633 nm, from ε∞ in a finite field, with that spectrum's dispersion.", "check_against_measurements": {"summary": "Against measurements on dense films and bulk glasses of oxides and oxynitrides, this method's mean error, and its root-mean-square error in a change, were: density 1% low and 5% (45 cases); Young's modulus 18% low and 21% (29 cases); index 1% high and 3% (34 cases); dielectric constant κ 3% low and 37% (76 cases); Tauc gap 13% low and 23% (31 cases, and 1 with no value). Over amorphous materials of all sorts, they were 1% high and 2% for 50 bond lengths, and 1% high and 13% for 53 coordination numbers. No formation energy or thermal conductivity was compared.", "properties": {"density": {"bar": "met", "least_change_taken_as_resolved": "12%"}, "Young's modulus": {"bar": "missed, with an error in a change of 21% (23% among films), against a bar of 11% and 64% for predicting no change", "least_change_taken_as_resolved": "26%"}, "refractive index": {"bar": "missed, with an error in a change of 4.1% among films, against a bar of 3.5% and 19% for predicting no change", "least_change_taken_as_resolved": "7%"}, "dielectric constant κ": {"bar": "missed, with an error in a change of 37% (45% among films), against a bar of 15% and 90% for predicting no change", "least_change_taken_as_resolved": "57%"}, "Tauc gap": {"bar": "missed, with an error in a change of 23%, against a bar of 9% and 39% for predicting no change", "least_change_taken_as_resolved": "26%"}, "mean bond length": {"bar": "missed, with an error in a change of 2.7% among films, against a bar of 2% and 22% for predicting no change", "least_change_taken_as_resolved": "4%"}, "mean coordination number": {"bar": "missed, with an error in a change of 13% (15% among films), against a bar of 10% and 69% for predicting no change", "least_change_taken_as_resolved": "17%"}}}, "atoms_in_the_cell": {"B": 11, "O": 68, "P": 3, "Si": 22}, "density_g_per_cm3": 2.224, "mean_coordination": 3.694, "mean_bond_length_angstrom": 1.551, "formation_energy_ev_per_atom": -2.783, "static_dielectric_constant": 3.853, "refractive_index": 1.481, "tauc_gap_ev": 8.201, "electronic_dielectric_constant": 2.172, "hse06_gap_between_levels_at_gamma_ev": 7.24, "failures": ["It gave no elastic constants. They came out unstable, which this method's noise can cause."], "structure_from_the_learned_potential": {"cubic_cell_side_angstrom": 11.259, "positions_angstrom": {"B": [[1.879, 7.983, 1.918], [0.777, 0.991, 3.159], [4.576, 6.361, 4.609], [8.022, 6.922, 7.013], [3.19, 0.727, 6.414], [0.221, 10.287, 4.356], [7.325, 2.801, 7.722], [7.077, 2.362, 5.191], [4.174, 1.234, 2.117], [4.8, 7.194, 6.969], [1.817, 6.406, 10.279]], "O": [[0.882, 10.882, 3.329], [6.95, 6.019, 10.012], [10.949, 3.435, 0.154], [0.983, 1.772, 4.251], [6.15, 8.503, 9.938], [9.983, 3.349, 2.607], [3.827, 1.628, 3.362], [4.798, 10.58, 0.044], [1.323, 4.162, 5.102], [3.659, 5.194, 1.802], [9.193, 9.08, 5.979], [8.391, 0.205, 6.351], [0.168, 0.231, 8.687], [4.799, 8.376, 7.652], [2.366, 10.76, 10.457], [3.887, 11.188, 5.511], [4.873, 7.232, 5.615], [9.252, 9.486, 1.96], [2.843, 3.433, 0.049], [10.401, 11.025, 4.891], [1.29, 4.021, 2.08], [3.184, 0.763, 1.269], [7.762, 7.768, 0.584], [7.343, 1.545, 8.256], [2.471, 4.997, 7.207], [8.042, 6.824, 5.659], [7.216, 0.447, 11.075], [0.528, 9.07, 4.833], [5.948, 1.626, 4.978], [3.239, 7.826, 1.921], [2.398, 0.34, 7.416], [8.956, 10.674, 8.804], [8.609, 5.971, 7.833], [10.067, 2.662, 9.139], [9.223, 4.798, 10.171], [3.742, 5.284, 4.819], [0.643, 2.164, 6.86], [4.06, 1.419, 10.253], [9.94, 0.479, 10.945], [7.317, 7.899, 7.634], [1.824, 2.288, 9.173], [1.307, 8.685, 0.903], [1.112, 7.425, 2.909], [2.901, 6.118, 9.513], [10.537, 6.706, 4.686], [10.301, 7.443, 0.717], [5.47, 1.227, 1.697], [0.455, 1.516, 1.94], [4.027, 3.79, 8.981], [10.754, 9.427, 10.257], [10.202, 3.129, 5.23], [8.655, 7.228, 2.983], [5.342, 6.888, 0.687], [8.103, 10.519, 4.14], [4.812, 5.994, 7.661], [3.467, 2.07, 6.047], [8.614, 2.674, 0.025], [1.647, 5.802, 0.238], [8.632, 0.756, 1.949], [0.893, 7.335, 9.943], [5.104, 6.644, 3.377], [7.3, 3.027, 6.371], [6.504, 10.359, 8.032], [8.622, 4.942, 4.095], [7.284, 3.844, 8.597], [1.737, 6.792, 5.422], [6.711, 10.22, 1.934], [7.931, 2.47, 4.14]], "P": [[3.491, 0.18, 11.065], [9.042, 10.403, 5.404], [9.755, 3.343, 10.395]], "Si": [[3.174, 2.759, 9.889], [0.033, 3.073, 1.727], [10.327, 10.845, 9.648], [9.012, 7.916, 1.568], [2.322, 5.291, 5.631], [8.621, 1.075, 0.352], [9.204, 3.467, 4.022], [8.196, 10.556, 2.526], [7.997, 5.189, 9.112], [8.969, 6.478, 4.387], [6.2, 8.803, 8.343], [0.656, 7.502, 4.458], [4.388, 1.373, 4.859], [6.537, 7.284, 10.936], [0.509, 2.802, 5.404], [2.38, 4.608, 1.041], [0.168, 8.243, 11.095], [3.573, 5.22, 8.353], [1.213, 1.272, 8.071], [4.355, 6.653, 1.939], [7.801, 0.049, 7.899], [6.067, 11.228, 0.842]]}}, "structure_relaxed_by_dft": {"cubic_cell_side_angstrom": 11.271, "positions_angstrom": {"B": [[1.889, 7.982, 1.917], [0.771, 0.987, 3.148], [4.592, 6.369, 4.613], [8.034, 6.94, 7.02], [3.195, 0.726, 6.435], [0.213, 10.284, 4.344], [7.343, 2.811, 7.732], [7.082, 2.367, 5.199], [4.162, 1.235, 2.131], [4.813, 7.202, 6.987], [1.813, 6.407, 10.296]], "O": [[0.876, 10.89, 3.323], [6.969, 6.029, 10.033], [10.961, 3.45, 0.158], [0.96, 1.772, 4.241], [6.171, 8.52, 9.943], [9.994, 3.337, 2.603], [3.81, 1.625, 3.378], [4.788, 10.6, 0.051], [1.339, 4.148, 5.108], [3.681, 5.196, 1.788], [9.208, 9.085, 5.969], [8.41, 0.192, 6.355], [0.163, 0.242, 8.715], [4.798, 8.389, 7.669], [2.359, 10.767, 10.484], [3.905, 11.202, 5.529], [4.905, 7.223, 5.632], [9.264, 9.505, 1.966], [2.827, 3.432, 0.049], [10.397, 11.028, 4.875], [1.297, 4.021, 2.088], [3.174, 0.767, 1.273], [7.781, 7.801, 0.574], [7.381, 1.553, 8.266], [2.493, 4.994, 7.209], [8.07, 6.82, 5.666], [7.212, 0.472, 11.094], [0.522, 9.069, 4.823], [5.949, 1.634, 4.991], [3.251, 7.822, 1.905], [2.396, 0.348, 7.436], [8.969, 10.683, 8.814], [8.62, 6.0, 7.856], [10.096, 2.664, 9.163], [9.245, 4.801, 10.177], [3.736, 5.304, 4.81], [0.627, 2.151, 6.857], [4.047, 1.417, 10.274], [9.937, 0.477, 10.964], [7.313, 7.92, 7.618], [1.823, 2.301, 9.174], [1.304, 8.694, 0.912], [1.134, 7.417, 2.914], [2.888, 6.1, 9.523], [10.55, 6.698, 4.661], [10.315, 7.451, 0.729], [5.462, 1.222, 1.713], [0.456, 1.516, 1.924], [4.038, 3.787, 8.995], [10.756, 9.436, 10.278], [10.213, 3.155, 5.226], [8.656, 7.246, 2.982], [5.368, 6.896, 0.688], [8.102, 10.525, 4.146], [4.825, 6.009, 7.7], [3.461, 2.08, 6.054], [8.637, 2.685, 0.026], [1.654, 5.813, 0.252], [8.637, 0.761, 1.959], [0.885, 7.337, 9.965], [5.119, 6.653, 3.376], [7.304, 3.029, 6.38], [6.517, 10.377, 8.037], [8.625, 4.949, 4.066], [7.304, 3.857, 8.609], [1.725, 6.785, 5.434], [6.716, 10.23, 1.928], [7.943, 2.467, 4.147]], "P": [[3.478, 0.181, 11.089], [9.046, 10.408, 5.399], [9.775, 3.352, 10.409]], "Si": [[3.173, 2.764, 9.901], [0.038, 3.077, 1.727], [10.335, 10.855, 9.668], [9.023, 7.934, 1.571], [2.325, 5.288, 5.635], [8.624, 1.086, 0.361], [9.209, 3.473, 4.015], [8.198, 10.57, 2.531], [8.012, 5.202, 9.125], [8.977, 6.482, 4.379], [6.203, 8.821, 8.346], [0.659, 7.498, 4.457], [4.388, 1.38, 4.872], [6.555, 7.304, 10.946], [0.504, 2.802, 5.402], [2.387, 4.612, 1.047], [0.168, 8.255, 11.114], [3.583, 5.221, 8.367], [1.203, 1.278, 8.083], [4.375, 6.658, 1.935], [7.817, 0.052, 7.906], [6.063, 11.245, 0.845]]}}, "run_times": ["melt and quench on the learned potential PET-MAD-S 1.6 (with VASP's single points, to correct its pressure), 6 runs (98 to 104 atoms): 5,725 to 6,508 s each on 4 vCPUs (AMD EPYC).", "r²SCAN+rVV10 relaxation in VASP, 6 runs (98 to 104 atoms): 301 to 1,233 s each on 16 vCPUs (AMD EPYC, Intel Xeon).", "r²SCAN response to a field in VASP, 4 runs (98 to 104 atoms): 859 to 1,578 s each on 16 vCPUs (AMD EPYC, Intel Xeon).", "r²SCAN response to a field in VASP (again, by damped steps, as the Born charges had missed their sum rule), 2 runs (98 to 104 atoms): 2,544 to 3,294 s each on 16 vCPUs (AMD EPYC).", "r²SCAN+rVV10 force constants in VASP, 4 runs (98 to 104 atoms): 427 to 766 s each on 16 vCPUs (AMD EPYC, Intel Xeon).", "r²SCAN+rVV10 elastic constants in VASP, 4 runs (98 to 104 atoms): 676 to 951 s each on 16 vCPUs (AMD EPYC, Intel Xeon).", "HSE06 levels in VASP, 4 runs (98 to 104 atoms): 122 to 181 s each on 16 vCPUs (AMD EPYC, Intel Xeon).", "r²SCAN optical spectrum in VASP, 4 runs (98 to 104 atoms): 456 to 613 s each on 16 vCPUs (AMD EPYC, Intel Xeon).", "r²SCAN+rVV10 elastic constants in VASP, with no result, 2 runs: 964 to 983 s each on 16 vCPUs (AMD EPYC, Intel Xeon)."]}